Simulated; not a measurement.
{"material": "La₀.₅Y₀.₅ScO₃/Y₀.₅Bi₀.₅ScO₃ on SrTiO₃(001)", "family": "junctions of perovskite oxides", "design": {"substrate": "SrTiO3", "face": "001", "first": "La0.5Y0.5ScO3", "second": "Y0.5Bi0.5ScO3"}, "junction": "La₀.₅Y₀.₅ScO₃/Y₀.₅Bi₀.₅ScO₃ on SrTiO₃(001)", "structure": "perovskite", "substrate": "SrTiO₃", "face": "(001)", "method": {"program": "dft", "version": "0.2.0 for most permittivities and relaxations of superlattices", "settings": "PAW at 520 eV. Each layer is relaxed in r²SCAN as a strained bulk crystal. Its band edges are those of a dielectric-dependent hybrid, which is PBE0 with its share of exact exchange set once to the inverse of the layer's electronic permittivity in r²SCAN. r²SCAN adds the shifts from a finer k-mesh and from spin–orbit coupling. The potentials at the atoms of an r²SCAN superlattice line up the two layers, whose middles are held while the interfaces relax, and the barriers are the mean of its two interfaces'."}, "check_against_measurements": {"summary": "The barrier for holes was compared with five measured junctions (Schafranek et al., 2011; Treske et al., 2015; Baniecki et al., 2017; Kim et al., 2019; Hoffmann et al., 2026), which are too few for a verdict. Two of the five are photoemission values that their authors think 0.3 and 0.4 eV too small, and two more junctions were left out since laboratories disagree. Its mean error was 0.58 eV in a value, more than the measured values' mean size of 0.34 eV, and 0.43 eV in a change between two junctions, which beats predicting no change (0.73 eV) only through one of the five. Two barriers calculated as 1.1 eV were measured as 0.16 and 0.30 eV, and one calculated as −0.54 eV as 0.15 eV. HSE06, which hadn't been chosen beforehand, did better on the same five, with 0.37 eV in a value and 0.16 eV in a change. The barrier for electrons did worse than predicting no change, with a mean error of 1.2 eV on six junctions, whose values were derived from valence offsets and gaps, or from tunnelling fits that their authors call underestimates (Kim et al., 2017 and 2019; Cho et al., 2021). Alloys and the gaps are unchecked.", "properties": {"barrier for holes": {"bar": "missed, with too few cases, an error in a change of 0.43 eV, against a bar of 0.35 and 0.73 for predicting no change, and an error in a value of 0.58 eV, against a bar of 0.17", "least_change_taken_as_resolved": "0.75 eV"}}, "failed": {"barrier for electrons": "an error in a change of 0.83 eV, against a bar of 0.13 and 0.27 for predicting no change"}}, "warnings": "An alloy is one small ordered cell, the interfaces are undoped, and the atoms don't vibrate. Whether a layer could be grown, or would relax its strain, separate or take another structure, is untested. Each bulk layer keeps a centre of inversion, so a ferroelectric is calculated unpolarised. The superlattice's free planes can polarise. In five junctions with a titanate, barring their moves in the plane changed the r²SCAN line-up by up to 0.05 eV. Relaxed in the DFT code's r²SCAN, eleven alloys' lattice constants lay from 0.1% below to 0.8% above the interpolated ones, so an alloy's strains can be out by that much. Two B cations in equal amounts are in rock-salt order, whose gap may be far from a random alloy's. The layers share an AO plane at one interface and a BO₂ plane at the other, and the barriers are the mean of the two. Those planes leave no charge even where the cations' valences differ, so any electron gas is left out.", "definitions": "The barrier for electrons is the second layer's conduction edge less the first's, and that for holes is the first's valence edge less the second's. Of the four methods, the last is the result, and the only one that the check against measurements speaks of. The substrate only sets the lattice in the plane. Strain is positive under tension, against a lattice that in an alloy is interpolated linearly between calculated ones.", "barriers_from_the_first_layer_into_the_second_eV": {"r²SCAN": {"electrons": -0.342, "holes": -0.582}, "HSE06": {"electrons": -0.624, "holes": -0.829}, "dielectric-dependent hybrid": {"electrons": -0.697, "holes": -0.928}, "that hybrid with spin–orbit coupling": {"electrons": -1.284, "holes": -0.922}}, "calculated_alignment": "straddling (type I)", "layers": [{"material": "La₀.₅Y₀.₅ScO₃", "is_an_ordered_model_of_an_alloy": true, "strains_along_the_cell_vectors_in_the_plane_percent": [-2.28, -2.28], "principal_strains_in_the_plane_percent": [-2.28, -2.28], "strain_along_the_growth_percent": 2.45, "mean_bonds_A": {"Sc–O": 2.086}, "mean_B_O_B_angles_degrees": {"in the plane": 143.7, "across the plane": 145.1}, "electronic_permittivity_r2scan": 4.5, "share_of_exact_exchange": 0.222, "orbitals_of_the_edges_r2scan": {"valence": {"O 2p": 0.953, "La 5p": 0.012, "La 5d": 0.013, "Y 4d": 0.013}, "conduction": {"O 2p": 0.041, "Sc 3d": 0.682, "La 5d": 0.116, "La 4f": 0.143, "Y 4d": 0.017}}, "gap_eV": {"r²SCAN": 4.606, "HSE06": 5.904, "dielectric-dependent hybrid": 6.369, "that hybrid with spin–orbit coupling": 6.366}, "structure_before_relaxing_A": {"symbols": ["O", "O", "O", "O", "O", "O", "O", "O", "O", "O", "O", "O", "Sc", "Sc", "Sc", "Sc", "La", "Y", "La", "Y"], "cell": [[5.524, 0.0, 0.0], [0.0, 5.524, 0.0], [0.0, 0.0, 8.106505]], "positions": [[1.2429, 1.5191, -0.202651], [4.0049, 1.2429, 0.202651], [1.5191, 4.2811, -0.202651], [4.2811, 4.0049, 0.202651], [0.276216, 0.0, 2.026626], [2.485784, 2.762, 2.026626], [1.2429, 1.5191, 4.255904], [4.0049, 1.2429, 3.850601], [1.5191, 4.2811, 4.255904], [4.2811, 4.0049, 3.850601], [-0.276216, 0.0, 6.079879], [3.038216, 2.762, 6.079879], [0.0, 0.0, 0.0], [2.762, 2.762, 0.0], [0.0, 0.0, 4.053253], [2.762, 2.762, 4.053253], [2.762, 0.0, 2.026626], [0.0, 2.762, 2.026626], [2.762, 0.0, 6.079879], [0.0, 2.762, 6.079879]]}, "structure_after_relaxing_A": {"symbols": ["O", "O", "O", "O", "O", "O", "O", "O", "O", "O", "O", "O", "Sc", "Sc", "Sc", "Sc", "La", "Y", "La", "Y"], "cell": [[5.524, 0.0, 0.0], [0.0, 5.524, 0.0], [0.0, 0.0, 8.191244]], "positions": [[1.080465, 1.686307, 7.646331], [3.872689, 1.1142, 0.448988], [1.651311, 4.4098, 7.742255], [4.443535, 3.837693, 0.544913], [0.519172, 0.286099, 2.047811], [2.080439, 2.890393, 2.047811], [1.080465, 1.686307, 4.640535], [3.872689, 1.1142, 3.646633], [1.651311, 4.4098, 4.54461], [4.443535, 3.837693, 3.550709], [5.004828, -0.286099, 6.143433], [3.443561, 2.633607, 6.143433], [0.0, -0.0, -0.0], [2.762, 2.762, -0.0], [0.0, -0.0, 4.095622], [2.762, 2.762, 4.095622], [2.821153, -0.246519, 2.047811], [-0.108766, 2.486985, 2.047811], [2.702847, 0.246519, 6.143433], [0.108766, 3.037015, 6.143433]]}}, {"material": "Y₀.₅Bi₀.₅ScO₃", "is_an_ordered_model_of_an_alloy": true, "strains_along_the_cell_vectors_in_the_plane_percent": [-1.99, -1.99], "principal_strains_in_the_plane_percent": [-1.99, -1.99], "strain_along_the_growth_percent": 1.89, "mean_bonds_A": {"Sc–O": 2.094}, "mean_B_O_B_angles_degrees": {"in the plane": 141.5, "across the plane": 142.2}, "electronic_permittivity_r2scan": 5.15, "share_of_exact_exchange": 0.194, "orbitals_of_the_edges_r2scan": {"valence": {"O 2p": 0.81, "Bi 6s": 0.182}, "conduction": {"O 2s": 0.053, "O 2p": 0.091, "Sc 4s": 0.006, "Sc 3d": 0.39, "Y 4d": 0.106, "Bi 6p": 0.351}}, "gap_eV": {"r²SCAN": 3.683, "HSE06": 4.451, "dielectric-dependent hybrid": 4.744, "that hybrid with spin–orbit coupling": 4.16}, "structure_before_relaxing_A": {"symbols": ["O", "O", "O", "O", "O", "O", "O", "O", "O", "O", "O", "O", "Sc", "Sc", "Sc", "Sc", "Y", "Bi", "Y", "Bi"], "cell": [[5.524, 0.0, 0.0], [0.0, 5.524, 0.0], [0.0, 0.0, 8.066566]], "positions": [[1.2429, 1.5191, -0.201677], [4.0049, 1.2429, 0.201677], [1.5191, 4.2811, -0.201677], [4.2811, 4.0049, 0.201677], [0.276182, 0.0, 2.016642], [2.485818, 2.762, 2.016642], [1.2429, 1.5191, 4.23496], [4.0049, 1.2429, 3.831606], [1.5191, 4.2811, 4.23496], [4.2811, 4.0049, 3.831606], [-0.276182, 0.0, 6.049925], [3.038182, 2.762, 6.049925], [0.0, 0.0, 0.0], [2.762, 2.762, 0.0], [0.0, 0.0, 4.033283], [2.762, 2.762, 4.033283], [2.762, 0.0, 2.016642], [0.0, 2.762, 2.016642], [2.762, 0.0, 6.049925], [0.0, 2.762, 6.049925]]}, "structure_after_relaxing_A": {"symbols": ["O", "O", "O", "O", "O", "O", "O", "O", "O", "O", "O", "O", "Sc", "Sc", "Sc", "Sc", "Y", "Bi", "Y", "Bi"], "cell": [[5.524, 0.0, 0.0], [0.0, 5.524, 0.0], [0.0, 0.0, 8.120331]], "positions": [[1.104692, 1.654365, 7.571173], [3.79354, 1.0459, 0.494086], [1.73046, 4.4781, 7.626245], [4.419308, 3.869635, 0.549159], [0.689725, 0.156658, 2.030083], [2.138672, 3.039031, 2.030083], [1.104692, 1.654365, 4.609324], [3.79354, 1.0459, 3.56608], [1.73046, 4.4781, 4.554252], [4.419308, 3.869635, 3.511007], [4.834275, -0.156658, 6.090249], [3.385328, 2.484969, 6.090249], [0.0, -0.0, -0.0], [2.762, 2.762, -0.0], [0.0, -0.0, 4.060166], [2.762, 2.762, 4.060166], [2.854688, -0.285263, 2.030083], [-0.082846, 2.534073, 2.030083], [2.669312, 0.285263, 6.090249], [0.082846, 2.989927, 6.090249]]}}], "superlattice": {"thicknesses_A": {"La₀.₅Y₀.₅ScO₃": 22.5, "Y₀.₅Bi₀.₅ScO₃": 26.4}, "atoms_held": [1, 3, 6, 8, 11, 14, 17, 20, 23, 26, 29, 31, 34, 36, 39, 42, 45, 48, 51, 53, 56, 59, 63, 66, 70, 73, 76, 79, 82, 85, 89, 92, 95, 98, 102, 105, 108, 111, 115, 118], "structure_before_relaxing_A": {"symbols": ["O", "O", "O", "O", "O", "O", "O", "O", "O", "O", "O", "O", "O", "O", "O", "O", "O", "O", "O", "O", "O", "O", "O", "O", "O", "O", "O", "O", "O", "O", "O", "O", "O", "Sc", "Sc", "Sc", "Sc", "Sc", "Sc", "Sc", "Sc", "Sc", "Sc", "Sc", "La", "La", "La", "Y", "Y", "Y", "La", "La", "Y", "Y", "Y", "O", "O", "O", "O", "O", "O", "O", "O", "O", "O", "O", "O", "O", "O", "O", "O", "O", "O", "O", "O", "O", "O", "O", "O", "O", "O", "O", "O", "O", "O", "O", "O", "O", "O", "O", "O", "O", "O", "O", "Sc", "Sc", "Sc", "Sc", "Sc", "Sc", "Sc", "Sc", "Sc", "Sc", "Sc", "Sc", "Sc", "Y", "Y", "Y", "Bi", "Bi", "Bi", "Y", "Y", "Y", "Y", "Bi", "Bi", "Bi"], "cell": [[5.524, 0.0, 0.0], [0.0, 5.524, 0.0], [0.0, 0.0, 48.916997]], "positions": [[1.080465, 1.686307, 48.372084], [1.080465, 1.686307, 7.646331], [1.080465, 1.686307, 15.837575], [3.872689, 1.1142, 8.640232], [3.872689, 1.1142, 16.831476], [1.651311, 4.4098, 48.468008], [1.651311, 4.4098, 7.742255], [1.651311, 4.4098, 15.933499], [4.443535, 3.837693, 8.736157], [4.443535, 3.837693, 16.927401], [0.519172, 0.286099, 2.047811], [0.519172, 0.286099, 10.239055], [0.519172, 0.286099, 18.430299], [2.080439, 2.890393, 2.047811], [2.080439, 2.890393, 10.239055], [2.080439, 2.890393, 18.430299], [1.080465, 1.686307, 4.640535], [1.080465, 1.686307, 12.831779], [1.080465, 1.686307, 21.023023], [3.872689, 1.1142, 3.646633], [3.872689, 1.1142, 11.837877], [3.872689, 1.1142, 20.029121], [1.651311, 4.4098, 4.54461], [1.651311, 4.4098, 12.735854], [1.651311, 4.4098, 20.927098], [4.443535, 3.837693, 3.550709], [4.443535, 3.837693, 11.741953], [4.443535, 3.837693, 19.933197], [5.004828, 5.237901, 6.143433], [5.004828, 5.237901, 14.334677], [3.443561, 2.633607, 6.143433], [3.443561, 2.633607, 14.334677], [3.443561, 2.633607, 22.525921], [0.0, 0.0, 0.0], [0.0, 0.0, 8.191244], [0.0, 0.0, 16.382488], [2.762, 2.762, 8.191244], [2.762, 2.762, 16.382488], [0.0, 0.0, 4.095622], [0.0, 0.0, 12.286866], [0.0, 0.0, 20.47811], [2.762, 2.762, 4.095622], [2.762, 2.762, 12.286866], [2.762, 2.762, 20.47811], [2.821153, 5.277481, 2.047811], [2.821153, 5.277481, 10.239055], [2.821153, 5.277481, 18.430299], [5.415234, 2.486985, 2.047811], [5.415234, 2.486985, 10.239055], [5.415234, 2.486985, 18.430299], [2.702847, 0.246519, 6.143433], [2.702847, 0.246519, 14.334677], [0.108766, 3.037015, 6.143433], [0.108766, 3.037015, 14.334677], [0.108766, 3.037015, 22.525921], [1.104692, 1.654365, 24.006845], [1.104692, 1.654365, 32.127176], [1.104692, 1.654365, 40.247507], [3.79354, 1.0459, 25.050089], [3.79354, 1.0459, 33.17042], [3.79354, 1.0459, 41.290751], [3.79354, 1.0459, 0.494086], [1.73046, 4.4781, 24.061917], [1.73046, 4.4781, 32.182248], [1.73046, 4.4781, 40.302579], [4.419308, 3.869635, 25.105162], [4.419308, 3.869635, 33.225493], [4.419308, 3.869635, 41.345824], [4.419308, 3.869635, 0.549159], [0.689725, 0.156658, 26.586086], [0.689725, 0.156658, 34.706417], [0.689725, 0.156658, 42.826748], [2.138672, 3.039031, 26.586086], [2.138672, 3.039031, 34.706417], [2.138672, 3.039031, 42.826748], [1.104692, 1.654365, 29.165327], [1.104692, 1.654365, 37.285658], [1.104692, 1.654365, 45.405989], [3.79354, 1.0459, 28.122083], [3.79354, 1.0459, 36.242414], [3.79354, 1.0459, 44.362745], [1.73046, 4.4781, 29.110255], [1.73046, 4.4781, 37.230586], [1.73046, 4.4781, 45.350917], [4.419308, 3.869635, 28.06701], [4.419308, 3.869635, 36.187341], [4.419308, 3.869635, 44.307672], [4.834275, 5.367342, 22.525921], [4.834275, 5.367342, 30.646252], [4.834275, 5.367342, 38.766583], [4.834275, 5.367342, 46.886914], [3.385328, 2.484969, 30.646252], [3.385328, 2.484969, 38.766583], [3.385328, 2.484969, 46.886914], [0.0, 0.0, 24.556003], [0.0, 0.0, 32.676334], [0.0, 0.0, 40.796665], [2.762, 2.762, 24.556003], [2.762, 2.762, 32.676334], [2.762, 2.762, 40.796665], [2.762, 2.762, -0.0], [0.0, 0.0, 28.616169], [0.0, 0.0, 36.7365], [0.0, 0.0, 44.856831], [2.762, 2.762, 28.616169], [2.762, 2.762, 36.7365], [2.762, 2.762, 44.856831], [2.854688, 5.238737, 26.586086], [2.854688, 5.238737, 34.706417], [2.854688, 5.238737, 42.826748], [5.441154, 2.534073, 26.586086], [5.441154, 2.534073, 34.706417], [5.441154, 2.534073, 42.826748], [2.669312, 0.285263, 22.525921], [2.669312, 0.285263, 30.646252], [2.669312, 0.285263, 38.766583], [2.669312, 0.285263, 46.886914], [0.082846, 2.989927, 30.646252], [0.082846, 2.989927, 38.766583], [0.082846, 2.989927, 46.886914]]}, "structure_after_relaxing_A": {"symbols": ["O", "O", "O", "O", "O", "O", "O", "O", "O", "O", "O", "O", "O", "O", "O", "O", "O", "O", "O", "O", "O", "O", "O", "O", "O", "O", "O", "O", "O", "O", "O", "O", "O", "Sc", "Sc", "Sc", "Sc", "Sc", "Sc", "Sc", "Sc", "Sc", "Sc", "Sc", "La", "La", "La", "Y", "Y", "Y", "La", "La", "Y", "Y", "Y", "O", "O", "O", "O", "O", "O", "O", "O", "O", "O", "O", "O", "O", "O", "O", "O", "O", "O", "O", "O", "O", "O", "O", "O", "O", "O", "O", "O", "O", "O", "O", "O", "O", "O", "O", "O", "O", "O", "O", "Sc", "Sc", "Sc", "Sc", "Sc", "Sc", "Sc", "Sc", "Sc", "Sc", "Sc", "Sc", "Sc", "Y", "Y", "Y", "Bi", "Bi", "Bi", "Y", "Y", "Y", "Y", "Bi", "Bi", "Bi"], "cell": [[5.524, 0.0, 0.0], [0.0, 5.524, 0.0], [0.0, 0.0, 48.916997]], "positions": [[1.180125, 1.626142, 48.367597], [1.080465, 1.686307, 7.646331], [1.073799, 1.68785, 15.852862], [3.872689, 1.1142, 8.640232], [3.868636, 1.112583, 16.837753], [1.809702, 4.520046, 48.466723], [1.651311, 4.4098, 7.742255], [1.643419, 4.403243, 15.927392], [4.443535, 3.837693, 8.736157], [4.432259, 3.84242, 16.944403], [0.545459, 0.269527, 2.055479], [0.519172, 0.286099, 10.239055], [0.534256, 0.274469, 18.443278], [2.089869, 2.89517, 2.035877], [2.080439, 2.890393, 10.239055], [2.081688, 2.905151, 18.462821], [1.074807, 1.692507, 4.626016], [1.080465, 1.686307, 12.831779], [1.157348, 1.635931, 21.078967], [3.882599, 1.122607, 3.650031], [3.872689, 1.1142, 11.837877], [3.923635, 1.146909, 19.98271], [1.647926, 4.405206, 4.557975], [1.651311, 4.4098, 12.735854], [1.696814, 4.439211, 21.037037], [4.436073, 3.845219, 3.558622], [4.443535, 3.837693, 11.741953], [4.505042, 3.812601, 19.980046], [5.004786, 5.239737, 6.145556], [5.004828, 5.237901, 14.334677], [3.442409, 2.632878, 6.144018], [3.443561, 2.633607, 14.334677], [3.472919, 2.473723, 22.526082], [0.01591, -0.023069, -0.014627], [0.0, 0.0, 8.191244], [-0.000187, -0.005379, 16.392948], [2.762, 2.762, 8.191244], [2.75585, 2.763752, 16.396516], [0.004921, -0.007646, 4.096626], [0.0, 0.0, 12.286866], [-0.001173, 0.00905, 20.517536], [2.761342, 2.768087, 4.093967], [2.762, 2.762, 12.286866], [2.792463, 2.766378, 20.520295], [2.83494, 5.296522, 2.032297], [2.821153, 5.277481, 10.239055], [2.826615, 5.284362, 18.455548], [5.418245, 2.461778, 2.091554], [5.415234, 2.486985, 10.239055], [5.412523, 2.474693, 18.426364], [2.706165, 0.247467, 6.143783], [2.702847, 0.246519, 14.334677], [0.108992, 3.03773, 6.14483], [0.108766, 3.037015, 14.334677], [0.114813, 3.070408, 22.461518], [1.05513, 1.664357, 23.943344], [1.104692, 1.654365, 32.127176], [1.104105, 1.652948, 40.246301], [3.692388, 0.977353, 24.964827], [3.79354, 1.0459, 33.17042], [3.792897, 1.045341, 41.293241], [3.971089, 1.175854, 0.519386], [1.594283, 4.387581, 23.93307], [1.73046, 4.4781, 32.182248], [1.731927, 4.478654, 40.304102], [4.39085, 3.857104, 25.072065], [4.419308, 3.869635, 33.225493], [4.422262, 3.865433, 41.341132], [4.505999, 3.829958, 0.560587], [0.672269, 0.142311, 26.549538], [0.689725, 0.156658, 34.706417], [0.685055, 0.15293, 42.829375], [2.123964, 3.04077, 26.55913], [2.138672, 3.039031, 34.706417], [2.131113, 3.036389, 42.823881], [1.107441, 1.649027, 29.157247], [1.104692, 1.654365, 37.285658], [1.090361, 1.658109, 45.410991], [3.781639, 1.035502, 28.110913], [3.79354, 1.0459, 36.242414], [3.774606, 1.03613, 44.380519], [1.732922, 4.477637, 29.087288], [1.73046, 4.4781, 37.230586], [1.721673, 4.475256, 45.35137], [4.426675, 3.859213, 28.042073], [4.419308, 3.869635, 36.187341], [4.403902, 3.875253, 44.292788], [4.803446, 5.21871, 22.502735], [4.834467, 5.363108, 30.634165], [4.834275, 5.367342, 38.766583], [4.839647, 5.367432, 46.892048], [3.385557, 2.483991, 30.636352], [3.385328, 2.484969, 38.766583], [3.401299, 2.489953, 46.876972], [-0.035273, 0.021079, 24.513097], [0.0, 0.0, 32.676334], [0.00022, -0.000674, 40.79809], [2.738912, 2.749353, 24.490154], [2.762, 2.762, 32.676334], [2.760867, 2.760989, 40.795861], [2.804335, 2.7807, 0.014821], [-0.002586, 0.003207, 28.594043], [0.0, 0.0, 36.7365], [-0.007008, -0.008546, 44.860336], [2.76345, 2.755221, 28.600942], [2.762, 2.762, 36.7365], [2.755135, 2.766728, 44.855392], [2.846156, 5.23264, 26.585297], [2.854688, 5.238737, 34.706417], [2.851691, 5.238291, 42.826701], [5.450991, 2.562886, 26.535428], [5.441154, 2.534073, 34.706417], [5.43619, 2.534446, 42.828173], [2.644797, 0.300845, 22.553616], [2.66682, 0.282042, 30.635553], [2.669312, 0.285263, 38.766583], [2.668568, 0.295463, 46.85456], [0.084057, 2.987964, 30.637698], [0.082846, 2.989927, 38.766583], [0.082856, 2.954258, 46.933815]]}}, "run_times": ["r²SCAN relaxation of a strained layer in the DFT code, 4 runs (20 atoms): 33 to 55 s each on 16 vCPUs (AMD EPYC, Intel Xeon).", "r²SCAN bands and permittivity of a strained layer in the DFT code, 2 runs (20 atoms): 73 to 143 s each on 16 vCPUs (AMD EPYC, Intel Xeon).", "r²SCAN, HSE06, dielectric-dependent hybrid and spin–orbit levels of a strained layer in the DFT code, 2 runs (20 atoms): 148 to 190 s each on 16 vCPUs (AMD EPYC).", "r²SCAN relaxation of the superlattice (120 atoms): 246 s on 16 vCPUs (Intel Xeon)."]}